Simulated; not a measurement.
{"formula": "TaW8", "space_group": "I4/mmm", "property": "optical response and colour of a metal", "method": {"name": "r²SCAN", "program": "dft", "known_error": "In our tests on 21 metals, its reflectance near 633 nm missed the measured one by 4 percentage points in the median, but by 19 to 28 in copper, TiN and AuAl₂, and in an earlier test by 38 in VN."}, "notes": ["The spectrum is that of independent particles, without local fields or spin–orbit coupling. The free electrons' damping isn't calculated, but taken as 0.1 eV. The transitions between bands are smeared by 0.1 eV, and their lifetimes, which would smooth peaks and dips, are left out.", "A reflectance is a flat surface's at normal incidence, and the colour is that of its mirror reflection in daylight. They and ε are means over polarisations. The film is free-standing and has that mean ε, and the sunlight is AM1.5G. The sphere is far smaller than the wavelength, and a value for a range is a mean over photon energy.", "The lowest plasmon is taken as the first energy at which ε₁ rises through zero with an ε₂ under 2, or under 5 if that zero is sharp."], "structure": {"cell": {"a": 9.546, "c": 3.183}, "sites": [["Ta", "2a", 0, 0, 0], ["W", "8h", 0.3313, 0.3313, 0], ["W", "8i", 0.3339, 0, 0]], "relaxed_in": "r²SCAN", "starting_structure": "a calculated one from the Alexandria database"}, "values": {"unscreened_plasma_energy_of_free_electrons_eV": 6.49, "least_unscreened_plasma_energy_over_polarisations_eV": 6.41, "polarisation_of_plasmon_and_onset": "none, as they are those of the mean ε", "lowest_plasmon_eV": null, "interband_onset_eV": null, "reflectance_percent": {"450 nm": 51, "550 nm": 54, "633 nm": 57, "650 nm": 57}, "permittivity_at_633_nm": {"ε1": 0.67, "ε2": 25}, "interband_ε2": {"0.5 eV": 26, "0.75 eV": 29, "1 eV": 28, "1.25 eV": 29, "1.5 eV": 28, "2 eV": 24, "3 eV": 20, "5 eV": 19}, "colour_CIELAB": {"L*": 79, "a*": 1, "b*": 3, "C*": 3}, "sunlight_absorbed_by_an_opaque_piece_percent": 38, "daylight_through_a_10_nm_film_percent": 19, "width_of_hyperbolic_range_eV": 0.0, "absorption_of_a_small_sphere_in_water_um2_per_um3": {"400 to 700 nm": 11, "700 to 1350 nm": 4.7}, "mean_interband_ε2_from_800_to_2500_nm": 28}, "ground_state": {"method": "r²SCAN", "program": "dft", "energy_above_hull_meV_per_atom": 0, "magnetic_order": "none"}, "notes_on_the_results": {"notes": ["The free electrons' plasma energy is 6.49 eV (6.4 across c and 6.7 along c). The mean ε₁ first rises through zero at 1.74 eV, but with an ε₂ of 27 that is too damped to count as a plasmon. The mean ε has no plasmon up to 24 eV.", "Up to 8 eV, the mean ε₂ of the transitions between bands has a local peak of 25 at 5.5 eV. It is already over 1 at 0.3 eV, the lowest energy that is looked at, so no onset is given.", "The absorption of a small sphere of it in water has no strong, clear peak between 0.5 and 5 eV, but rises to 24 μm² per μm³ by 5 eV. The sphere's plasmon needs ε₁ near −3.5 and a small ε₂.", "From 1.65 eV to 1.81 eV, ε₁ is negative for one polarisation and positive for another, and that is the widest of several such stretches. But to count as hyperbolic it has to be larger in size than ε₂ in both, and no such range is 0.05 eV wide. Within that stretch it comes nearest at 1.70 eV, where ε is −0.73 + 27i across c and 0.64 + 27i along c."]}, "run_times": {"this_property": ["r²SCAN single point with independent-particle optics (9 atoms, 648 k-points, 89 empty bands): 53 min on 4 vCPUs (Intel Xeon)."]}}